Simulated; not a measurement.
{"material": "amorphous Ge₄₀S₃₃Te₂₇", "nominal_atomic_percent": {"Ge": 40.0, "S": 33.0, "Te": 27.0}, "how_its_cells_were_made": "A learned potential (a NEP) cooled 6 melts of about 100 atoms (starting temperature 1200 K) at 0.7 K/ps, under 0.3 GPa, and another, PET-MAD, annealed them. VASP, in r²SCAN+rVV10 without spin, then relaxed each glass's atoms and volume at 0 K. The melts were cooled under a load, which was chosen to bring six trial glasses near their measured densities. So fast a quench leaves more disorder than a real glass has, and the composition may really crystallise or unmix.", "cell": "Number 6 of 6. One cell's values scatter about the glass's.", "atoms_in_the_cell": {"Ge": 40, "S": 33, "Te": 27}, "structure": {"method": "A learned potential's quench, last relaxed in r²SCAN+rVV10 by our DFT code.", "cubic_cell_side_angstrom": 14.2, "positions_angstrom": {"Ge": [[5.42, 4.35, 3.0], [7.91, 12.71, 8.59], [4.17, 1.15, 10.36], [1.72, 10.86, 6.51], [13.3, 11.43, 9.41], [12.07, 5.89, 1.88], [2.17, 7.6, 7.03], [7.58, 6.79, 2.06], [9.39, 12.66, 1.24], [10.57, 7.02, 5.06], [7.37, 1.01, 8.16], [6.4, 2.56, 0.19], [4.11, 12.57, 3.83], [13.39, 0.88, 8.42], [0.37, 8.8, 12.73], [12.86, 2.93, 1.32], [7.35, 2.16, 11.29], [14.15, 7.71, 10.2], [6.03, 7.11, 13.18], [3.9, 1.34, 2.02], [10.4, 0.72, 5.91], [13.47, 5.59, 12.52], [12.16, 6.29, 6.91], [10.41, 4.67, 13.1], [7.63, 9.34, 11.13], [2.51, 12.73, 0.37], [0.94, 12.3, 10.98], [6.57, 6.13, 5.64], [3.2, 0.6, 6.16], [10.75, 14.17, 3.53], [5.81, 9.19, 5.17], [1.48, 4.5, 6.9], [4.93, 3.87, 12.84], [5.6, 11.4, 8.8], [11.13, 12.92, 9.68], [11.62, 4.31, 8.52], [14.17, 4.18, 8.87], [8.24, 8.11, 7.88], [13.05, 12.07, 13.58], [7.53, 9.81, 0.34]], "S": [[9.05, 12.79, 10.56], [1.94, 0.59, 1.5], [0.17, 13.66, 12.63], [0.94, 5.51, 10.43], [4.69, 0.64, 4.04], [8.96, 0.42, 2.25], [4.16, 5.91, 13.32], [4.09, 11.71, 1.83], [6.56, 7.37, 11.05], [6.15, 10.96, 11.04], [8.23, 8.9, 2.26], [6.05, 0.33, 11.26], [5.47, 9.04, 14.15], [11.46, 6.62, 14.08], [11.0, 3.91, 2.2], [11.75, 7.65, 3.23], [7.19, 3.29, 2.15], [5.48, 4.08, 5.18], [0.81, 2.1, 9.36], [3.33, 5.69, 7.42], [11.7, 0.91, 9.84], [5.42, 0.59, 0.58], [5.4, 6.56, 2.61], [12.76, 10.21, 12.39], [9.23, 9.25, 9.56], [7.77, 6.06, 14.14], [7.31, 11.97, 0.78], [8.99, 9.41, 12.92], [8.69, 2.25, 9.57], [8.31, 2.04, 13.3], [6.27, 4.09, 11.09], [13.83, 13.01, 7.74], [3.63, 3.56, 1.95]], "Te": [[13.43, 10.02, 5.63], [13.12, 0.62, 2.52], [0.29, 4.95, 1.86], [0.19, 11.53, 1.63], [5.03, 2.28, 8.14], [0.23, 6.37, 5.48], [12.65, 2.03, 6.18], [3.04, 9.0, 4.88], [2.83, 13.35, 9.42], [11.29, 5.96, 10.79], [6.07, 11.92, 5.34], [0.56, 8.8, 1.2], [2.83, 2.52, 12.12], [10.87, 13.39, 13.41], [8.27, 5.54, 7.79], [10.73, 11.56, 3.18], [12.48, 8.71, 7.92], [1.63, 12.84, 4.64], [1.75, 2.63, 5.16], [8.73, 5.41, 4.03], [2.43, 10.44, 12.15], [12.63, 2.9, 12.91], [8.1, 1.88, 5.81], [5.71, 8.79, 7.9], [2.18, 9.06, 9.34], [9.26, 9.19, 5.73], [10.19, 12.56, 7.09]]}}, "density": {"method": "The volume that VASP's r²SCAN+rVV10 gave after the learned potential's quench.", "known_error": "It was about 4% under the measured density in 32 chalcogenide glasses and films.", "g_per_cm3": 4.3}, "thermal_conductivity": {"method": "Calculated by the harmonic theory of Allen and Feldman, in r²SCAN+rVV10 without spin, by our plane-wave PAW DFT code. That relaxed the cell's atoms again at its volume, to 0.003 eV/Å, and found its force constants by perturbation theory, at 300 eV and Γ. They were interpolated to 4×4×4 wavevectors, with the long-ranged forces of the Born charges. A mode's diffusivity sums its couplings to the others by the heat flux, and we gave that sum's delta function a Gaussian's standard deviation of 0.47 meV, which is four spacings of the lower half of the modes. The modes have Bose–Einstein statistics, and the structure is frozen at every temperature. Anharmonicity, the long free paths of sound waves, any electrons' heat and a film's interfaces are left out.", "known_error": "It usually reads low, and it failed its check on changes. For about 35 chalcogenide glasses and films at room temperature, it gave a median of about 0.75 of the measured value, and 0.6 to 1.15 for eight in ten. Most bulk selenides read about 0.7, as did Ge₂Sb₂Te₅, the best-measured film, while one laboratory's films and two Te-rich glasses mostly read high. It followed the changes among bulk Ge–Ga–Se glasses, but among like tellurides it did worse than assuming none. Other temperatures are unchecked, and many such glasses soften or crystallise below 600 K.", "at_300_k_w_per_m_k": 0.159, "along_x_y_and_z_at_300_k_w_per_m_k": [0.122, 0.165, 0.189], "by_temperature_w_per_m_k": {"100 K": 0.139, "150 K": 0.15, "200 K": 0.155, "250 K": 0.157, "300 K": 0.159, "400 K": 0.161, "500 K": 0.161, "600 K": 0.162}}, "dielectric_response": {"method": "Perturbation theory in r²SCAN+rVV10 by our DFT code, on one shifted k-point, with the ions' part from the harmonic modes at Γ. One soft mode can dominate that part in a cell.", "known_error": "These weren't checked against measurements, and defect levels in a quenched cell's gap can inflate them. In 99 chalcogenide cells the electronic constant was a median 6% above that of a method in VASP, and the static one 9%. In this cell, the program warned that the k-points may be too few for this response.", "electronic_dielectric_constant": 9.69, "static_dielectric_constant": 16.3, "mean_born_charges_e": {"Ge": 2.21, "S": -1.79, "Te": -1.08}}, "run_times": ["r²SCAN+rVV10 relaxation, perturbation theory with a field and Allen–Feldman sums in our DFT code (100 atoms): 851 s on 16 vCPUs (AMD EPYC)."]}